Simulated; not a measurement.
{"formula": "RbAgHgCl5", "space_group": "C2/c", "property": "relaxed structure and formation energy", "method": {"name": "r²SCAN+rVV10", "program": "dft"}, "notes": ["A learned potential took the relaxation's first steps, and DFT finished it. No distortion of lower symmetry was looked for, except any that an order of spins or orbitals brings, so the crystal may be unstable against one.", "The values with spin–orbit coupling rest on a further run, with no atom moved. All the others leave it out.", "The hull is built from a list of measured and predicted phases of these elements, in the same method. Most of those were relaxed by a learned potential and then loosely by DFT, which in a few left the potential's cell as it was.", "In our tests the cohesive energies of 22 transition metals missed by 0.4 eV per atom on average, and a compound carries its elements' errors in proportion.", "A label such as Cl1 counts that element's sites, in the structure's order.", "The formation energy is relative to bcc Rb, fcc Ag, solid Hg and Cl₂ molecules.", "Our list of phases has no other structure of this formula, so none was compared."], "caution": "Some of these results are doubtful; see the notes after them.", "values": {"formation_energy_eV_per_atom": -1.105, "energy_above_hull_meV_per_atom": 65, "cohesive_energy_eV_per_atom": 2.52, "band_gap_eV": 0.0, "states_at_fermi_level_per_eV_per_atom": 0.07, "unenhanced_sommerfeld_coefficient_mJ_per_K2_per_mol_of_atoms": 0.18, "density_g_per_cm3": 4.19, "volume_Å3_per_atom": 28.26, "magnetic_order": "none", "formation_energy_with_spin_orbit_eV_per_atom": -1.105, "band_gap_with_spin_orbit_eV": 0.0, "states_at_fermi_level_with_spin_orbit_per_eV_per_atom": 0.07, "dimensions_of_bonding": 3, "is_polar": false, "nearest_neighbours_Å": {"Hg–Cl": 2.32, "Ag–Cl": 2.42, "Rb–Cl": 3.28}, "neighbours": {"Rb": "7 Cl at 3.28 to 3.61 Å [2 more Cl at 4.25 Å]", "Ag": "6 Cl (2 at 2.42, 2 at 2.50 and 2 at 3.01 Å) [AgCl₆ octahedron, uneven bonds, angles 86 to 94°]", "Hg": "5 Cl (2 at 2.32, 2 at 2.90 and 1 at 3.21 Å, the nearest two 176° apart) [2 more Cl at 3.66 Å]", "Cl1": "2 Ag at 2.50 Å (163° apart), 1 Hg at 3.21 Å and 1 Rb at 3.61 Å", "Cl2": "1 Hg at 2.32 Å, 1 Ag at 3.01 Å and 2 Rb at 3.28 and 3.33 Å", "Cl3": "1 Ag at 2.42 Å, 1 Hg at 2.90 Å (Ag–Cl–Hg 141°) and 1 Rb at 3.32 Å"}, "shortest_distances_of_other_pairs_Å": {"Ag–Hg": 3.76}, "lowest_mixture_of_other_formulas": [{"formula": "RbAgCl3", "space_group": "Pm-3m", "share_of_atoms": 0.625, "formation_energy_eV_per_atom": -1.366, "structure_is_from": "the Materials Project"}, {"formula": "HgCl2", "space_group": "Pnma", "share_of_atoms": 0.375, "formation_energy_eV_per_atom": -0.845, "structure_is_from": "the Materials Project"}], "energy_above_that_mixture_meV_per_atom": 65}, "structure": {"cell": {"a": 8.858, "b": 11.084, "c": 9.873, "beta": 111.08}, "sites": [["Rb", "4e", 0, 0.3593, 0.25], ["Ag", "4a", 0, 0, 0], ["Hg", "4e", 0, 0.7443, 0.25], ["Cl", "4e", 0, 0.0338, 0.25], ["Cl", "8f", 0.1342, 0.2491, 0.5868], ["Cl", "8f", 0.2306, 0.4203, 0.9457]], "relaxed_in": "r²SCAN+rVV10", "before_relaxation": {"source": "a calculated one from the Alexandria database", "space_group": "C2/c", "cell": {"a": 8.903, "b": 12.275, "c": 10.046, "beta": 112.06}, "sites": [["Rb", "4e", 0, 0.3594, 0.25], ["Ag", "4a", 0, 0, 0], ["Hg", "4e", 0, 0.7316, 0.25], ["Cl", "4e", 0, 0.0196, 0.25], ["Cl", "8f", 0.1251, 0.2454, 0.5833], ["Cl", "8f", 0.224, 0.4322, 0.9307]]}}, "notes_on_the_results": {"notes": ["The states at the Fermi level are averaged over about 0.1 eV. Its bands overlap so little that this average may be what gives it most of them, so they and the Sommerfeld coefficient are only rough.", "Through its 6 Cl, Ag shares edges with 2 Hg, and corners with 2 Ag (Ag–Cl–Ag 163°) and 2 Hg. Through its 5 Cl, Hg shares edges with 2 Ag, and corners with 2 Ag. That count leaves out Rb.", "No lower state came from starting with parallel or opposed spins.", "Any gap is under 0.05 eV, as the valence and conduction bands touch or nearly do.", "With spin–orbit coupling it has no gap, as the valence and conduction bands overlap by at least 0.02 eV. Without it there is none, as they overlap by at least 0.02 eV. The two overlaps come from different k-points, so a change in them needn't all be the coupling's.", "Its bands, in r²SCAN+rVV10, touch or overlap only slightly, and that functional can close a real gap."], "on_the_method": {"known_error": "On compounds with a large volume per atom in our tests, it missed measured formation enthalpies by 0.06 eV per atom and volumes by 1.7% on average. Its competing phases and elements may have used any of our builds. Put on one zero, their energies agreed within 0.13 meV per atom in nine of ten, but about one magnetic run in fifty ended in another state."}}, "run_times": {"relaxation_and_ground_state": ["The learned potential PET-MAD, first guess at the structure, which DFT may not use (16 atoms): 13 s on 4 vCPUs (AMD EPYC).", "r²SCAN+rVV10 single point, 14 runs: from 5 s (16 atoms, 96 k-points) to 30 s (32 atoms, 24 k-points, spin-polarised, light settings) on 16 vCPUs, summing to 3.3 min.", "r²SCAN+rVV10 single point, 3 runs (16 atoms, light settings): from 6 s (45 k-points) to 7 s (48 k-points) on 4 vCPUs (AMD EPYC), summing to 20 s.", "r²SCAN+rVV10 relaxation (16 atoms, 45 k-points, 7 steps): 10 s on 16 vCPUs (AMD EPYC).", "r²SCAN+rVV10 single point with band energies, 2 runs (16 atoms, 63 k-points): 7 s (bands at 27 k-points) and 11 s (bands at 109 k-points) on 16 vCPUs (AMD EPYC).", "r²SCAN+rVV10 single point with density of states (16 atoms, 45 k-points, 360-point k-mesh for the density of states): 17 s on 16 vCPUs (Intel Xeon).", "r²SCAN+rVV10+SOC single point with density of states (16 atoms, 45 k-points, 360-point k-mesh for the density of states): 35 s on 16 vCPUs (AMD EPYC).", "r²SCAN+rVV10+SOC single point with band energies (16 atoms, 45 k-points, bands at 10 k-points): 13 s on 16 vCPUs (AMD EPYC).", "Together these used 80 vCPU-minutes."]}}